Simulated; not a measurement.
{"formula": "BaBe2Ge2O7", "space_group": "Pmn2_1", "property": "spin–orbit splittings at the band edges", "method": {"name": "r²SCAN with spin–orbit coupling", "program": "dft", "known_error": "In our tests on 11 semiconductors with no atom heavier than tellurium, r²SCAN's split-off energies were typically 5% under the measured ones (in Carrier and Wei, arXiv:cond-mat/0403409), while its gaps are usually too narrow, and its spin splittings have had only one test against measurement (Sakano et al., arXiv:1205.3005)."}, "notes": ["The bands, and so the gap, were made self-consistent with spin–orbit coupling, with no atom moved.", "Coordinates of k are in the reciprocal axes of the conventional cell.", "The remaining notes are on the crystal's structure and ground state.", "The gap in r²SCAN is typically 20 to 30% too narrow, by our tests."], "structure": {"cell": {"a": 11.877, "b": 5.061, "c": 4.728}, "sites": [["Ba", "2a", 0, 0.1841, 0], ["Be", "4b", 0.2495, 0.1652, 0.486], ["Ge", "4b", 0.1324, 0.6669, 0.4733], ["O", "2a", 0, 0.7961, 0.5852], ["O", "4b", 0.1361, 0.3325, 0.5512], ["O", "4b", 0.1359, 0.7153, 0.1094], ["O", "4b", 0.2334, 0.8707, 0.6377]], "relaxed_in": "r²SCAN", "starting_structure": "a guess, made by putting other elements into another crystal's structure, and relaxing or resizing it with learned potentials"}, "values": {"r²SCAN_gap_without_the_coupling_eV": 4.94, "r²SCAN_gap_with_the_coupling_eV": 4.94, "valence_top_at": "near k = (0.5, 0.33, 0.5)", "conduction_bottom_at": "Γ", "valence_spin_splitting_meV": 6, "conduction_spin_splitting_meV": 0, "conduction_spin_splitting_coefficient_α_eV_Å": "under 0.05"}, "ground_state": {"method": "r²SCAN", "program": "dft", "energy_above_hull_meV_per_atom": 0, "magnetic_order": "none"}, "notes_on_the_results": {"notes": ["Without the coupling, neither edge is a threefold level that lies clear of the other bands, so no split-off energy is given.", "Spins at the valence edge: the next level's spin isn't opposed to the edge's. The edge and the nearest level with an opposed spin lie 6.1 meV apart. The edge is a valley away from the k-points at which time reversal makes them meet, so it has no linear coefficient.", "Spins at the conduction edge: the band's two branches lie within 1 meV of each other. Near Γ they have no splitting that is linear in k, or one with a coefficient under 0.05 eV Å. The fit gives about 0.015, which is too small to be resolved here."]}, "run_times": {"this_property": ["r²SCAN+SOC single point with band energies (24 atoms, 32 k-points, with a search for the band edges over many further k-points): 93 s on 16 vCPUs (Intel Xeon)."]}}